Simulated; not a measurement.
{"formula": "RhGa", "space_group": "Pm-3m", "property": "surface energy and work function", "of": {"face": "(1 0 0)", "termination": "half a plane of Ga, with Rh at 1.50 Å beneath it as cut"}, "method": {"name": "r²SCAN on a slab", "program": "dft", "known_error": "In our r²SCAN tests, work functions were 0.2 eV too low on average and up to 0.7 (37 faces of 16 crystals), and five elements' mean surface energies within 21% of measurement; compounds' are untested."}, "notes": ["The surface stress is rough: in our test on one face of a metal, it went from 0.8 to 1.9 N/m with the mesh and the thickness.", "The cut leaves half of one plane on each side, and a face that ends in a whole plane can have very different values.", "The cut breaks 44.4 Rh–Ga (2.60 Å), 33.3 Ga–Ga (3.00 Å) and 11.1 Rh–Rh (3.00 Å) bonds per nm², for the two new faces together.", "The slab is bare and stoichiometric. A learned potential (PET-OMat) chose its cut and starting positions, from which r²SCAN relaxed it. A reconstruction may have been missed, and no other thickness was tried."], "structure": {"cell": {"a": 3.003}, "sites": [["Rh", "1a", 0, 0, 0], ["Ga", "1b", 0.5, 0.5, 0.5]], "relaxed_in": "r²SCAN", "starting_structure": "a measured one from the Crystallography Open Database", "slab": {"atoms": 20, "thickness_A": 15.0, "surface_cell": {"a": 4.25, "b": 4.25, "gamma": 90.0}}}, "values": {"surface_energy_J_per_m2": 1.52, "work_function_eV": 4.38, "tensile_surface_stress_averaged_over_directions_N_per_m": 2.0, "outer_atoms_move_out_from_slab_middle_A": {"Ga": -0.25}}, "ground_state": {"method": "r²SCAN", "program": "dft", "energy_above_hull_meV_per_atom": 0, "magnetic_order": "none"}, "run_times": {"this_property": ["The learned potential PET-OMat, first guess at the structure, which DFT may not use (2 atoms): 8 s on 4 vCPUs (AMD EPYC).", "The learned potential PET-OMat, screening and relaxations of candidate slabs, 3 runs (at most 112 atoms): from 15 s (1 face) to 36 s (7 faces) on 16 vCPUs (Intel Xeon), summing to 68 s.", "r²SCAN relaxation in a fixed cell, 2 runs (cell with vacuum): 24 s (20 atoms, 81 k-points, 4 steps) and 55 s (14 atoms, 108 k-points, 5 steps) on 4 vCPUs.", "r²SCAN relaxation in a fixed cell, 3 runs (cell with vacuum): from 18 s (18 atoms, 81 k-points, 5 steps) to 40 s (36 atoms, 45 k-points, 6 steps) on 16 vCPUs (AMD EPYC), summing to 87 s.", "r²SCAN single point, 5 runs (cell with vacuum): from 17 s (18 atoms, 169 k-points) to 69 s (36 atoms, 104 k-points) on 16 vCPUs (AMD EPYC), summing to 3.7 min.", "r²SCAN single point, 4 runs: from 8 s (4 atoms, 3,718 k-points) to 48 s (4 atoms, 3,952 k-points) on 4 vCPUs, summing to 1.7 min.", "Together these used 1.9 vCPU-hours.", "These runs were for 5 cuts of its faces together."]}}